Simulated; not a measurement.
{"material": "CoAl on InAlAs₂(110)", "family": "semiconductors under one contact", "design": {"semiconductor": "InAlAs2", "face": "(110)", "contact": "CoAl"}, "name": "CoAl on InAlAs₂(110)", "semiconductor": "InAlAs2", "semiconductor_face": "(110)", "contact": "CoAl", "contact_structure": "CsCl type", "contact_space_group": "Pm-3m", "spin": "none, so any magnetic order is left out", "terminating_element": null, "segregated_element": null, "method": "Periodic cells of alternating semiconductor and contact, each with two interfaces and its own orientation of the contact, which takes the strain. The learned potential PET-MAD chose each cell's endings and arrangement. Our DFT code then relaxed all but the semiconductor's middle in r²SCAN (PAW, 480 eV). A barrier joins r²SCAN's Fermi level to the bulk's HSE06 band edges through the electrostatic potential in that middle, with spin–orbit coupling in the valence edge. It and the interface energy are means of the cell's two interfaces. The interface energy is against the bulk semiconductor and the strained contact, whose strain energy is the learned potential's, at the chemical potentials given, which are in the middle of any range that is left free, and against the pure element for any added atoms. That with no reservoir has each cell at the potentials that favour it least, of those that the two crystals allow with the difference between the two mixed elements held as given. A relaxation has settled once its forces are under 0.12 eV/Å and the next step promises under 0.03 eV, or once they are under 0.35 eV/Å and two steps have gained under 0.03 eV.", "check_against_measurements": {"summary": "The calculated electron barriers were compared with 84 published values, for cleanly laid metals and a few silicides on 16 semiconductors, and their difference between two semiconductors under one contact was 0.42 eV off (root mean square), or 0.38 eV without two partly finished cases. Diamond, SiC, GaN and ZnO were then set aside, as their barriers had been 0.6 to 1.2 eV off in separate checks of changing the contact, and on the other eleven it was 0.30 eV off, against 0.58 eV for predicting none, with barriers that were 0.16 eV too low on average, and nearly 0.4 eV on ZnS, ZnTe and CdTe. The difference between two contacts on one III–V crystal was worse than predicting none, and so was that between two nitrides or other such compounds on Si or Ge. On Ge, counting a later comparison, six of the seven contacts that were calculated under 0.35 eV measure 0.49 to 0.60. The ordered alloys, InAs, GaSb, AlSb, AlP, BP, BAs, BeTe, CdSe, the polar faces of CdS, compound contacts on any of these but Si and Ge, hole barriers, interface energies and the effect of changing the face are unchecked.", "properties": {"electron barrier": {"bar": "missed, with an error in a change of 0.42 eV, against a bar of 0.40 and 1.50 for predicting no change, once two partly finished cases are counted", "least_change_taken_as_resolved": "0.45 eV"}}, "failed": {"a barrier's change between two contacts on one III–V crystal": "an error in a change of 0.22 eV, against a bar of 0.40 and 0.17 for predicting no change", "a barrier's change between two nitrides or other such compounds on Si or Ge": "an error in a change of 0.36 eV, against a bar of 0.40 and 0.26 for predicting no change"}}, "notes": ["arsenic's chemical potential is against its layers as r²SCAN relaxed them, which lie much further apart than in grey arsenic", "every interface is clean and at 0 K; the search lets the outer 3 to 4 Å of each crystal mix, which for a reactive metal can take up most or all of the contact, as that may be only 11 Å thick", "the search is short and can miss the lowest arrangement, and the barriers have no image lowering or band bending", "the k-mesh is shifted to leave out the zone's centre, so states at a band's very edge aren't sampled; a negative barrier means that the Fermi level lies in the band, and its size is rough", "VASP supplied the band edges' small steps from the k-mesh to the true extrema, and the spin–orbit shift", "the two mixed elements' chemical potentials differ as the energies of formation of InAs and AlAs do, or as nearly as the contact allows", "InAlAs₂ is an ordered crystal, which stands for the alloy with equal parts"], "caution": "Some of these results are doubtful; see the notes after them.", "electron_barrier_eV": 0.52, "hole_barrier_eV": 0.84, "hse06_band_gap_eV": 1.36, "interface_energy_J_per_m2": 1.5, "interface_energy_with_no_reservoir_J_per_m2": 1.66, "values_are": "means over the cells", "cells_without_a_result": 0, "barrier_standard_error_eV": 0.19, "barrier_standard_error_is": "from the difference between a cell's two interfaces", "chemical_potentials_against_the_elements_eV": {"In": -0.3, "Al": -0.78, "As": -0.44, "Co": -0.3}, "cells": [{"contact_face": "(100)", "contact_strains_percent": [4.5, -1.9], "area_angstrom2": 49.0, "formula": "Al40As27Co30In12", "electron_barrier_eV": 0.42, "hole_barrier_eV": 0.94, "interface_energy_J_per_m2": 1.48, "rough_electron_barriers_at_the_semiconductors_upper_and_lower_faces_from_the_field_in_its_middle_eV": [0.84, 0.0], "k_mesh": [4, 4, 1], "largest_force_eV_per_angstrom": 0.083, "relaxation_settled": true, "thickest_mixed_layer_angstrom": 0.0, "contact_atoms": 54, "contact_atoms_over_3.6_angstrom_from_the_semiconductors": 31, "structure_from_the_learned_potential": {"lattice_angstrom": [[0.0, 5.901, 0.0], [-8.311, 0.0, 0.0], [-2.189, 0.012, 39.656]], "species": ["Co", "Co", "Co", "Co", "Co", "Co", "Al", "Al", "Al", "Al", "Al", "Al", "Co", "Co", "Co", "Co", "Co", "Co", "Al", "Al", "As", "As", "Al", "As", "As", "As", "In", "In", "Al", "Al", "As", "As", "As", "As", "In", "In", "Al", "As", "Al", "As", "As", "As", "In", "In", "Al", "As", "Al", "As", "As", "As", "In", "In", "Al", "As", "Al", "As", "As", "As", "In", "In", "Al", "Al", "As", "As", "As", "As", "In", "In", "Al", "Al", "As", "Al", "As", "Co", "Co", "Co", "Co", "Co", "Co", "Al", "Al", "Al", "Al", "Al", "Al", "Co", "Co", "Co", "Co", "Co", "Co", "Al", "Al", "Al", "Al", "Al", "Al", "Co", "Co", "Co", "Co", "Co", "Co", "Al", "Al", "Al", "Al", "Al", "Al"], "cartesian_positions_angstrom": [[-4.143, 0.519, -16.004], [-4.142, 3.481, -16.006], [-6.917, 3.481, -15.999], [-1.368, 3.481, -15.999], [-6.917, 0.517, -15.995], [-1.368, 0.517, -15.995], [-2.749, 2.003, -14.654], [-5.537, 2.003, -14.654], [-8.298, 1.999, -14.615], [-5.526, 4.947, -14.601], [-2.76, 4.947, -14.601], [-8.299, 4.949, -14.582], [-4.142, 0.584, -13.182], [-4.142, 3.401, -13.16], [-1.377, 3.439, -13.132], [-6.907, 3.439, -13.133], [-6.901, 0.553, -13.124], [-1.383, 0.552, -13.124], [-2.804, 4.961, -11.839], [-5.48, 4.96, -11.837], [-5.538, 1.988, -11.796], [-2.748, 1.987, -11.795], [-8.297, 4.961, -11.749], [-8.298, 1.976, -11.734], [-4.145, 4.758, -9.503], [-8.301, 4.507, -9.289], [-2.127, 2.92, -9.291], [-6.168, 2.919, -9.292], [-4.154, 5.883, -7.272], [-8.309, 5.884, -7.264], [-2.087, 1.308, -7.263], [-6.219, 1.308, -7.263], [-4.156, 4.554, -5.194], [0.0, 4.554, -5.194], [-6.233, 2.951, -5.194], [-2.078, 2.951, -5.194], [-4.156, 0.0, -3.117], [-6.233, 1.348, -3.117], [0.0, 0.0, -3.117], [-2.078, 1.348, -3.117], [-4.156, 4.554, -1.039], [0.0, 4.554, -1.039], [-6.233, 2.951, -1.039], [-2.078, 2.951, -1.039], [-4.156, 0.0, 1.039], [-6.233, 1.348, 1.039], [0.0, 0.0, 1.039], [-2.078, 1.348, 1.039], [-4.156, 4.554, 3.117], [0.0, 4.554, 3.117], [-6.233, 2.951, 3.117], [-2.078, 2.951, 3.117], [-4.156, 0.0, 5.194], [-6.233, 1.348, 5.194], [0.0, 0.0, 5.194], [-2.078, 1.348, 5.194], [-4.128, 4.55, 7.27], [-0.025, 4.556, 7.273], [-6.236, 2.994, 7.246], [-2.074, 2.917, 7.294], [-4.168, 5.913, 9.334], [-8.313, 5.896, 9.351], [-6.248, 1.306, 9.255], [-2.079, 1.346, 9.42], [-8.169, 4.524, 11.38], [-4.223, 4.619, 11.408], [-6.16, 2.762, 11.391], [-2.072, 3.096, 11.402], [-7.823, 4.984, 13.813], [-4.81, 4.984, 13.833], [-7.631, 1.983, 13.826], [-4.948, 2.011, 13.859], [-2.269, 2.021, 13.888], [-6.344, 0.515, 15.22], [-0.788, 0.632, 15.222], [-0.766, 3.382, 15.228], [-6.349, 3.502, 15.231], [-3.556, 0.59, 15.278], [-3.566, 3.435, 15.294], [-2.163, 4.96, 16.565], [-7.739, 4.962, 16.629], [-4.935, 4.963, 16.655], [-4.951, 2.012, 16.667], [-7.713, 2.009, 16.687], [-2.172, 2.017, 16.724], [-6.332, 0.528, 18.063], [-6.333, 3.494, 18.067], [-0.794, 0.523, 18.068], [-0.792, 3.5, 18.075], [-3.557, 0.525, 18.074], [-3.558, 3.5, 18.082], [-2.176, 2.012, 19.47], [-7.718, 2.011, 19.46], [-4.945, 2.012, 19.456], [-2.176, 4.962, 19.458], [-7.716, 4.963, 19.459], [-4.947, 4.962, 19.463], [-0.791, 0.534, 20.863], [-6.331, 0.535, 20.859], [-3.56, 0.534, 20.863], [-0.79, 3.489, 20.864], [-6.331, 3.487, 20.86], [-3.56, 3.488, 20.864], [-2.176, 2.011, 22.257], [-7.718, 2.011, 22.25], [-4.945, 2.011, 22.249], [-2.176, 4.962, 22.258], [-7.717, 4.963, 22.256], [-4.946, 4.962, 22.256]]}, "structure_relaxed_in_r2scan": {"lattice_angstrom": [[0.0, 5.901, 0.0], [-8.311, 0.0, 0.0], [-2.201, 0.004, 39.65]], "species": ["Co", "Co", "Co", "Co", "Co", "Co", "Al", "Al", "Al", "Al", "Al", "Al", "Co", "Co", "Co", "Co", "Co", "Co", "Al", "Al", "As", "As", "Al", "As", "As", "As", "In", "In", "Al", "Al", "As", "As", "As", "As", "In", "In", "Al", "As", "Al", "As", "As", "As", "In", "In", "Al", "As", "Al", "As", "As", "As", "In", "In", "Al", "As", "Al", "As", "As", "As", "In", "In", "Al", "Al", "As", "As", "As", "As", "In", "In", "Al", "Al", "As", "Al", "As", "Co", "Co", "Co", "Co", "Co", "Co", "Al", "Al", "Al", "Al", "Al", "Al", "Co", "Co", "Co", "Co", "Co", "Co", "Al", "Al", "Al", "Al", "Al", "Al", "Co", "Co", "Co", "Co", "Co", "Co", "Al", "Al", "Al", "Al", "Al", "Al"], "cartesian_positions_angstrom": [[-4.141, 0.522, -15.996], [-4.141, 3.478, -15.994], [-6.916, 3.48, -15.984], [-1.367, 3.48, -15.982], [-6.916, 0.521, -15.981], [-1.367, 0.521, -15.979], [-2.747, 2.004, -14.634], [-5.537, 2.004, -14.634], [-8.297, 2.001, -14.588], [-5.526, 4.948, -14.58], [-2.758, 4.948, -14.58], [-8.297, 4.954, -14.555], [-4.141, 0.593, -13.178], [-4.141, 3.391, -13.147], [-1.376, 3.442, -13.118], [-6.907, 3.443, -13.118], [-6.888, 0.565, -13.113], [-1.396, 0.565, -13.112], [-2.8, 4.968, -11.847], [-5.484, 4.968, -11.847], [-5.539, 1.992, -11.799], [-2.744, 1.993, -11.798], [-8.297, 4.974, -11.755], [-8.296, 1.964, -11.731], [-4.149, 4.732, -9.501], [-8.305, 4.516, -9.283], [-2.114, 2.912, -9.309], [-6.185, 2.911, -9.312], [-4.153, 5.882, -7.287], [-8.308, 5.897, -7.272], [-2.087, 1.315, -7.259], [-6.217, 1.316, -7.26], [-4.156, 4.554, -5.194], [0.0, 4.554, -5.194], [-6.233, 2.951, -5.194], [-2.078, 2.951, -5.194], [-4.156, 0.0, -3.117], [-6.233, 1.348, -3.117], [0.0, 0.0, -3.117], [-2.078, 1.348, -3.117], [-4.156, 4.554, -1.039], [0.0, 4.554, -1.039], [-6.233, 2.951, -1.039], [-2.078, 2.951, -1.039], [-4.156, 0.0, 1.039], [-6.233, 1.348, 1.039], [0.0, 0.0, 1.039], [-2.078, 1.348, 1.039], [-4.156, 4.554, 3.117], [0.0, 4.554, 3.117], [-6.233, 2.951, 3.117], [-2.078, 2.951, 3.117], [-4.156, 0.0, 5.194], [-6.233, 1.348, 5.194], [0.0, 0.0, 5.194], [-2.078, 1.348, 5.194], [-4.115, 4.55, 7.261], [-0.01, 4.573, 7.275], [-6.228, 3.001, 7.254], [-2.049, 2.929, 7.299], [-4.132, 5.939, 9.324], [-8.276, 5.911, 9.382], [-6.21, 1.33, 9.251], [-2.042, 1.373, 9.413], [-8.104, 4.494, 11.389], [-4.147, 4.688, 11.412], [-6.009, 2.768, 11.398], [-2.036, 3.106, 11.418], [-7.836, 4.978, 13.816], [-4.806, 4.969, 13.843], [-7.679, 1.944, 13.798], [-4.976, 1.988, 13.827], [-2.283, 2.006, 13.881], [-6.369, 0.504, 15.224], [-0.821, 0.625, 15.242], [-0.791, 3.361, 15.231], [-6.376, 3.492, 15.225], [-3.571, 0.6, 15.272], [-3.58, 3.41, 15.284], [-2.186, 4.945, 16.573], [-7.764, 4.95, 16.63], [-4.944, 4.95, 16.64], [-4.965, 2.004, 16.663], [-7.733, 1.999, 16.675], [-2.192, 2.011, 16.721], [-6.349, 0.52, 18.06], [-6.35, 3.483, 18.066], [-0.809, 0.515, 18.075], [-0.805, 3.49, 18.079], [-3.574, 0.517, 18.075], [-3.576, 3.49, 18.082], [-2.192, 2.004, 19.469], [-7.73, 2.002, 19.459], [-4.958, 2.003, 19.456], [-2.191, 4.954, 19.457], [-7.729, 4.955, 19.46], [-4.96, 4.954, 19.458], [-0.804, 0.528, 20.869], [-6.343, 0.528, 20.862], [-3.573, 0.528, 20.871], [-0.802, 3.48, 20.869], [-6.343, 3.48, 20.865], [-3.573, 3.481, 20.872], [-2.188, 2.004, 22.266], [-7.73, 2.004, 22.256], [-4.955, 2.005, 22.257], [-2.187, 4.955, 22.267], [-7.73, 4.955, 22.263], [-4.956, 4.955, 22.264]]}}, {"contact_face": "(110)", "contact_strains_percent": [-1.5, -1.9], "area_angstrom2": 98.1, "formula": "Al91As53Co64In24", "electron_barrier_eV": 0.46, "hole_barrier_eV": 0.9, "interface_energy_J_per_m2": 1.57, "rough_electron_barriers_at_the_semiconductors_upper_and_lower_faces_from_the_field_in_its_middle_eV": [0.3, 0.63], "k_mesh": [4, 2, 1], "largest_force_eV_per_angstrom": 0.041, "relaxation_settled": true, "thickest_mixed_layer_angstrom": 0.0, "contact_atoms": 127, "contact_atoms_over_3.6_angstrom_from_the_semiconductors": 90, "structure_from_the_learned_potential": {"lattice_angstrom": [[8.311, 0.0, 0.0], [0.0, 11.803, 0.0], [-1.324, 0.954, 41.04]], "species": ["Al", "Al", "Al", "Al", "Al", "Al", "Al", "Al", "Al", "Co", "Co", "Co", "Co", "Co", "Co", "Co", "Co", "Co", "Co", "Co", "Co", "Al", "Al", "Co", "Al", "Co", "Al", "Co", "Al", "Co", "Al", "Co", "Al", "Al", "Al", "Co", "Co", "As", "As", "Al", "Al", "As", "As", "Al", "Al", "As", "As", "In", "In", "In", "As", "In", "As", "Al", "Al", "As", "Al", "Al", "As", "As", "As", "As", "As", "As", "As", "In", "In", "In", "In", "Al", "As", "Al", "As", "Al", "As", "Al", "As", "As", "As", "As", "As", "In", "In", "In", "In", "Al", "As", "Al", "As", "Al", "As", "Al", "As", "As", "As", "As", "As", "In", "In", "In", "In", "Al", "As", "Al", "As", "Al", "As", "Al", "As", "As", "As", "As", "As", "In", "In", "In", "In", "Al", "Al", "As", "Al", "Al", "As", "As", "As", "In", "As", "As", "In", "As", "As", "In", "In", "Al", "Al", "As", "As", "Al", "Al", "As", "As", "As", "Co", "Co", "Al", "Co", "Al", "Co", "Al", "Co", "Al", "Al", "Al", "Co", "Co", "Co", "Co", "Al", "Al", "Al", "Co", "Co", "Co", "Co", "Co", "Co", "Co", "Co", "Co", "Al", "Al", "Al", "Al", "Al", "Al", "Al", "Al", "Al", "Al", "Al", "Al", "Al", "Al", "Al", "Al", "Al", "Al", "Co", "Co", "Co", "Co", "Co", "Co", "Co", "Co", "Co", "Al", "Al", "Al", "Al", "Al", "Al", "Al", "Al", "Al", "Co", "Co", "Co", "Co", "Co", "Co", "Co", "Co", "Co", "Al", "Al", "Al", "Al", "Al", "Al", "Al", "Al", "Al", "Co", "Co", "Co", "Co", "Co", "Co", "Co", "Co", "Co"], "cartesian_positions_angstrom": [[1.613, 6.042, -15.391], [3.456, 0.821, -15.377], [2.538, 3.436, -15.373], [0.678, 8.677, -15.373], [8.06, 11.306, -15.353], [4.376, 9.997, -15.357], [5.304, 7.361, -15.337], [7.15, 2.132, -15.312], [6.234, 4.738, -15.303], [2.999, 8.023, -15.397], [2.062, 10.654, -15.38], [3.942, 5.392, -15.372], [1.135, 1.473, -15.365], [0.217, 4.081, -15.358], [7.613, 6.703, -15.346], [4.854, 2.788, -15.345], [6.675, 9.336, -15.339], [5.766, 11.966, -15.336], [2.073, 4.759, -13.428], [1.148, 7.359, -13.424], [3.019, 2.095, -13.419], [2.501, 9.377, -13.405], [3.453, 6.649, -13.396], [3.916, 11.339, -13.362], [1.6, 11.963, -13.378], [0.192, 9.988, -13.333], [7.126, 8.013, -13.324], [4.815, 8.682, -13.302], [6.192, 10.644, -13.296], [7.604, 0.8, -13.283], [8.116, 5.39, -13.283], [5.802, 6.056, -13.251], [0.766, 2.817, -13.275], [5.298, 1.478, -13.27], [4.345, 4.075, -13.247], [6.704, 3.418, -13.198], [2.9, 7.984, -11.559], [0.63, 8.433, -11.484], [3.238, 1.005, -11.397], [8.184, 11.248, -11.374], [4.046, 10.158, -11.351], [5.143, 7.406, -11.329], [7.392, 2.066, -11.309], [2.071, 5.662, -11.193], [6.241, 4.872, -11.137], [0.076, 5.073, -9.669], [4.106, 4.58, -9.632], [1.437, 2.696, -9.752], [5.187, 2.105, -9.696], [6.573, 8.668, -9.294], [0.202, 10.48, -9.094], [2.364, 8.802, -9.181], [4.51, 10.343, -9.0], [4.226, 5.751, -7.373], [0.068, 5.859, -7.311], [2.029, 1.454, -7.379], [8.277, 11.913, -7.176], [4.13, 11.888, -7.168], [6.18, 1.422, -7.313], [6.296, 7.129, -7.22], [2.166, 7.147, -7.206], [8.311, 10.455, -5.194], [8.311, 4.554, -5.194], [4.156, 10.455, -5.194], [4.156, 4.554, -5.194], [6.233, 8.852, -5.194], [6.233, 2.951, -5.194], [2.078, 8.852, -5.194], [2.078, 2.951, -5.194], [8.311, 0.0, -3.117], [6.233, 7.249, -3.117], [8.311, 5.901, -3.117], [6.233, 1.348, -3.117], [4.156, 0.0, -3.117], [2.078, 7.249, -3.117], [4.156, 5.901, -3.117], [2.078, 1.348, -3.117], [8.311, 10.455, -1.039], [8.311, 4.554, -1.039], [4.156, 10.455, -1.039], [4.156, 4.554, -1.039], [6.233, 8.852, -1.039], [6.233, 2.951, -1.039], [2.078, 8.852, -1.039], [2.078, 2.951, -1.039], [8.311, 0.0, 1.039], [6.233, 7.249, 1.039], [8.311, 5.901, 1.039], [6.233, 1.348, 1.039], [4.156, 0.0, 1.039], [2.078, 7.249, 1.039], [4.156, 5.901, 1.039], [2.078, 1.348, 1.039], [8.311, 10.455, 3.117], [8.311, 4.554, 3.117], [4.156, 10.455, 3.117], [4.156, 4.554, 3.117], [6.233, 8.852, 3.117], [6.233, 2.951, 3.117], [2.078, 8.852, 3.117], [2.078, 2.951, 3.117], [8.311, 0.0, 5.194], [6.233, 7.249, 5.194], [8.311, 5.901, 5.194], [6.233, 1.348, 5.194], [4.156, 0.0, 5.194], [2.078, 7.249, 5.194], [4.156, 5.901, 5.194], [2.078, 1.348, 5.194], [4.192, 10.41, 7.231], [8.305, 10.439, 7.257], [4.166, 4.532, 7.275], [8.261, 4.572, 7.283], [2.036, 2.997, 7.232], [2.081, 8.867, 7.276], [6.23, 2.903, 7.291], [6.259, 8.798, 7.318], [4.083, 11.773, 9.252], [4.167, 5.965, 9.276], [2.054, 1.304, 9.246], [0.039, 5.958, 9.324], [0.008, 11.696, 9.362], [2.095, 7.258, 9.365], [6.216, 1.23, 9.377], [6.237, 7.283, 9.498], [6.304, 3.099, 11.159], [0.256, 4.406, 11.209], [3.74, 10.462, 11.252], [2.359, 2.848, 11.299], [0.006, 10.184, 11.349], [4.237, 4.714, 11.385], [5.938, 9.007, 11.552], [1.979, 8.384, 11.754], [0.022, 11.463, 13.39], [3.56, 11.202, 13.589], [1.767, 1.564, 13.609], [4.153, 8.217, 13.617], [0.511, 4.518, 13.644], [4.818, 5.564, 13.662], [6.055, 0.402, 13.699], [0.142, 7.16, 13.71], [6.367, 3.284, 13.828], [3.556, 9.591, 15.534], [1.666, 3.064, 15.554], [2.13, 7.658, 15.569], [7.259, 11.019, 15.57], [5.907, 8.995, 15.586], [4.436, 6.97, 15.584], [1.221, 10.255, 15.602], [2.625, 0.453, 15.599], [3.006, 5.022, 15.624], [3.961, 2.421, 15.634], [6.739, 6.351, 15.64], [5.318, 4.378, 15.646], [0.746, 5.721, 15.652], [6.262, 1.797, 15.65], [8.158, 8.289, 15.696], [0.267, 1.144, 15.726], [4.901, 11.58, 15.78], [7.7, 3.746, 15.821], [2.596, 6.358, 17.648], [1.682, 8.977, 17.65], [3.514, 3.734, 17.661], [0.754, 11.596, 17.662], [6.285, 7.671, 17.664], [5.371, 10.271, 17.672], [4.436, 1.111, 17.686], [7.206, 5.06, 17.7], [8.129, 2.42, 17.713], [3.984, 8.318, 17.624], [3.05, 10.93, 17.637], [7.679, 9.647, 17.64], [2.132, 1.767, 17.646], [4.896, 5.704, 17.664], [1.22, 4.389, 17.666], [6.75, 0.449, 17.672], [0.287, 7.016, 17.673], [5.814, 3.08, 17.691], [1.214, 10.286, 19.659], [5.827, 8.973, 19.67], [2.136, 7.668, 19.657], [0.287, 1.101, 19.677], [4.902, 11.596, 19.672], [7.67, 3.738, 19.688], [3.975, 2.423, 19.675], [6.745, 6.364, 19.678], [3.053, 5.046, 19.664], [7.213, 10.939, 19.672], [3.522, 9.629, 19.661], [8.138, 8.326, 19.672], [6.286, 1.763, 19.687], [2.596, 0.451, 19.665], [5.361, 4.393, 19.682], [1.669, 3.075, 19.67], [4.439, 7.013, 19.668], [0.747, 5.704, 19.676], [7.672, 9.633, 21.672], [3.981, 8.321, 21.674], [0.286, 7.012, 21.67], [6.746, 0.453, 21.68], [3.058, 10.943, 21.669], [5.822, 3.078, 21.685], [2.133, 1.764, 21.671], [4.902, 5.701, 21.681], [1.21, 4.387, 21.669], [5.365, 10.288, 21.678], [1.673, 8.977, 21.667], [6.288, 7.667, 21.679], [4.44, 1.109, 21.68], [0.747, 11.599, 21.671], [3.517, 3.733, 21.676], [8.133, 2.42, 21.678], [2.596, 6.355, 21.67], [7.211, 5.046, 21.681], [5.822, 8.975, 23.69], [2.14, 7.662, 23.671], [6.747, 6.352, 23.688], [4.898, 11.603, 23.69], [1.209, 10.289, 23.668], [3.981, 2.424, 23.692], [0.279, 1.113, 23.676], [3.064, 5.041, 23.683], [7.668, 3.733, 23.684], [3.52, 9.634, 23.676], [8.136, 8.32, 23.664], [4.447, 7.008, 23.687], [2.593, 0.457, 23.671], [7.206, 10.944, 23.676], [1.67, 3.079, 23.666], [6.283, 1.768, 23.686], [0.751, 5.695, 23.662], [5.365, 4.388, 23.692]]}, "structure_relaxed_in_r2scan": {"lattice_angstrom": [[8.311, 0.0, 0.0], [0.0, 11.803, 0.0], [-1.328, 0.956, 41.062]], "species": ["Al", "Al", "Al", "Al", "Al", "Al", "Al", "Al", "Al", "Co", "Co", "Co", "Co", "Co", "Co", "Co", "Co", "Co", "Co", "Co", "Co", "Al", "Al", "Co", "Al", "Co", "Al", "Co", "Al", "Co", "Al", "Co", "Al", "Al", "Al", "Co", "Co", "As", "As", "Al", "Al", "As", "As", "Al", "Al", "As", "As", "In", "In", "In", "As", "In", "As", "Al", "Al", "As", "Al", "Al", "As", "As", "As", "As", "As", "As", "As", "In", "In", "In", "In", "Al", "As", "Al", "As", "Al", "As", "Al", "As", "As", "As", "As", "As", "In", "In", "In", "In", "Al", "As", "Al", "As", "Al", "As", "Al", "As", "As", "As", "As", "As", "In", "In", "In", "In", "Al", "As", "Al", "As", "Al", "As", "Al", "As", "As", "As", "As", "As", "In", "In", "In", "In", "Al", "Al", "As", "Al", "Al", "As", "As", "As", "In", "As", "As", "In", "As", "As", "In", "In", "Al", "Al", "As", "As", "Al", "Al", "As", "As", "As", "Co", "Co", "Al", "Co", "Al", "Co", "Al", "Co", "Al", "Al", "Al", "Co", "Co", "Co", "Co", "Al", "Al", "Al", "Co", "Co", "Co", "Co", "Co", "Co", "Co", "Co", "Co", "Al", "Al", "Al", "Al", "Al", "Al", "Al", "Al", "Al", "Al", "Al", "Al", "Al", "Al", "Al", "Al", "Al", "Al", "Co", "Co", "Co", "Co", "Co", "Co", "Co", "Co", "Co", "Al", "Al", "Al", "Al", "Al", "Al", "Al", "Al", "Al", "Co", "Co", "Co", "Co", "Co", "Co", "Co", "Co", "Co", "Al", "Al", "Al", "Al", "Al", "Al", "Al", "Al", "Al", "Co", "Co", "Co", "Co", "Co", "Co", "Co", "Co", "Co"], "cartesian_positions_angstrom": [[1.62, 6.041, -15.391], [3.462, 0.821, -15.381], [2.543, 3.433, -15.366], [0.682, 8.678, -15.384], [8.064, 11.308, -15.352], [4.378, 9.995, -15.353], [5.31, 7.36, -15.343], [7.155, 2.135, -15.309], [6.24, 4.736, -15.294], [3.004, 8.021, -15.401], [2.068, 10.651, -15.384], [3.944, 5.392, -15.379], [1.138, 1.474, -15.369], [0.224, 4.081, -15.362], [7.617, 6.703, -15.356], [4.858, 2.786, -15.352], [6.678, 9.335, -15.35], [5.77, 11.97, -15.345], [2.076, 4.757, -13.43], [1.142, 7.361, -13.447], [3.017, 2.08, -13.418], [2.494, 9.362, -13.398], [3.455, 6.654, -13.393], [3.91, 11.345, -13.355], [1.6, 11.96, -13.39], [0.19, 9.985, -13.346], [7.135, 8.012, -13.328], [4.826, 8.683, -13.308], [6.193, 10.64, -13.315], [7.604, 0.797, -13.269], [8.123, 5.388, -13.29], [5.804, 6.064, -13.251], [0.768, 2.818, -13.276], [5.298, 1.483, -13.277], [4.343, 4.079, -13.258], [6.702, 3.418, -13.187], [2.897, 7.974, -11.553], [0.637, 8.412, -11.486], [3.26, 0.99, -11.4], [8.196, 11.239, -11.382], [4.028, 10.122, -11.358], [5.126, 7.381, -11.327], [7.376, 2.081, -11.308], [2.114, 5.665, -11.208], [6.251, 4.864, -11.144], [0.091, 5.101, -9.684], [4.122, 4.553, -9.618], [1.428, 2.723, -9.759], [5.177, 2.073, -9.694], [6.565, 8.656, -9.316], [0.181, 10.481, -9.103], [2.378, 8.813, -9.198], [4.525, 10.363, -9.008], [4.229, 5.76, -7.376], [0.071, 5.875, -7.317], [2.033, 1.458, -7.381], [8.272, 11.916, -7.182], [4.137, 11.891, -7.17], [6.185, 1.432, -7.301], [6.292, 7.142, -7.215], [2.17, 7.161, -7.206], [8.311, 10.455, -5.194], [8.311, 4.554, -5.194], [4.156, 10.455, -5.194], [4.156, 4.554, -5.194], [6.233, 8.852, -5.194], [6.233, 2.951, -5.194], [2.078, 8.852, -5.194], [2.078, 2.951, -5.194], [8.311, 0.0, -3.117], [6.233, 7.249, -3.117], [8.311, 5.901, -3.117], [6.233, 1.348, -3.117], [4.156, 0.0, -3.117], [2.078, 7.249, -3.117], [4.156, 5.901, -3.117], [2.078, 1.348, -3.117], [8.311, 10.455, -1.039], [8.311, 4.554, -1.039], [4.156, 10.455, -1.039], [4.156, 4.554, -1.039], [6.233, 8.852, -1.039], [6.233, 2.951, -1.039], [2.078, 8.852, -1.039], [2.078, 2.951, -1.039], [8.311, 0.0, 1.039], [6.233, 7.249, 1.039], [8.311, 5.901, 1.039], [6.233, 1.348, 1.039], [4.156, 0.0, 1.039], [2.078, 7.249, 1.039], [4.156, 5.901, 1.039], [2.078, 1.348, 1.039], [8.311, 10.455, 3.117], [8.311, 4.554, 3.117], [4.156, 10.455, 3.117], [4.156, 4.554, 3.117], [6.233, 8.852, 3.117], [6.233, 2.951, 3.117], [2.078, 8.852, 3.117], [2.078, 2.951, 3.117], [8.311, 0.0, 5.194], [6.233, 7.249, 5.194], [8.311, 5.901, 5.194], [6.233, 1.348, 5.194], [4.156, 0.0, 5.194], [2.078, 7.249, 5.194], [4.156, 5.901, 5.194], [2.078, 1.348, 5.194], [4.193, 10.398, 7.217], [8.302, 10.435, 7.254], [4.168, 4.535, 7.27], [8.259, 4.571, 7.269], [2.038, 3.002, 7.238], [2.08, 8.862, 7.289], [6.231, 2.902, 7.297], [6.26, 8.786, 7.332], [4.09, 11.755, 9.252], [4.166, 5.964, 9.285], [2.065, 1.296, 9.227], [0.046, 5.944, 9.328], [0.016, 11.695, 9.373], [2.094, 7.262, 9.369], [6.217, 1.23, 9.369], [6.242, 7.284, 9.511], [6.297, 3.082, 11.173], [0.263, 4.371, 11.197], [3.722, 10.441, 11.244], [2.366, 2.814, 11.298], [0.016, 10.192, 11.35], [4.23, 4.702, 11.392], [5.944, 9.013, 11.585], [1.963, 8.353, 11.788], [-0.005, 11.511, 13.373], [3.573, 11.218, 13.573], [1.761, 1.563, 13.601], [4.158, 8.217, 13.618], [0.471, 4.565, 13.63], [4.811, 5.578, 13.664], [6.013, 0.405, 13.683], [0.087, 7.153, 13.668], [6.403, 3.301, 13.834], [3.551, 9.589, 15.504], [1.672, 3.053, 15.525], [2.12, 7.665, 15.563], [7.253, 11.028, 15.555], [5.907, 8.995, 15.58], [4.427, 6.98, 15.582], [1.217, 10.255, 15.609], [2.61, 0.455, 15.575], [3.001, 5.021, 15.63], [3.965, 2.42, 15.626], [6.739, 6.357, 15.644], [5.315, 4.378, 15.63], [0.741, 5.736, 15.638], [6.266, 1.795, 15.632], [8.158, 8.284, 15.683], [0.264, 1.148, 15.726], [4.898, 11.58, 15.776], [7.709, 3.75, 15.824], [2.6, 6.363, 17.646], [1.685, 8.979, 17.65], [3.514, 3.734, 17.66], [0.754, 11.599, 17.657], [6.283, 7.674, 17.662], [5.378, 10.274, 17.663], [4.434, 1.114, 17.679], [7.208, 5.062, 17.697], [8.134, 2.424, 17.71], [3.985, 8.323, 17.615], [3.053, 10.932, 17.622], [7.682, 9.644, 17.62], [2.134, 1.77, 17.634], [4.897, 5.705, 17.65], [1.223, 4.395, 17.652], [6.752, 0.453, 17.662], [0.29, 7.021, 17.664], [5.814, 3.081, 17.68], [1.217, 10.288, 19.657], [5.83, 8.975, 19.668], [2.138, 7.67, 19.659], [0.29, 1.105, 19.678], [4.904, 11.599, 19.67], [7.672, 3.74, 19.689], [3.976, 2.424, 19.677], [6.747, 6.368, 19.678], [3.055, 5.051, 19.664], [7.216, 10.94, 19.664], [3.524, 9.633, 19.654], [8.139, 8.33, 19.668], [6.288, 1.765, 19.679], [2.596, 0.453, 19.657], [5.362, 4.396, 19.676], [1.672, 3.08, 19.663], [4.44, 7.014, 19.663], [0.747, 5.707, 19.67], [7.674, 9.635, 21.676], [3.983, 8.323, 21.679], [0.288, 7.014, 21.675], [6.748, 0.456, 21.683], [3.06, 10.945, 21.673], [5.824, 3.081, 21.69], [2.135, 1.767, 21.675], [4.903, 5.704, 21.687], [1.211, 4.391, 21.675], [5.367, 10.29, 21.68], [1.675, 8.981, 21.672], [6.29, 7.669, 21.682], [4.442, 1.111, 21.684], [0.749, 11.601, 21.675], [3.518, 3.736, 21.678], [8.134, 2.423, 21.683], [2.598, 6.358, 21.676], [7.211, 5.048, 21.685], [5.824, 8.976, 23.698], [2.142, 7.665, 23.682], [6.748, 6.352, 23.701], [4.9, 11.605, 23.7], [1.211, 10.29, 23.68], [3.982, 2.43, 23.702], [0.28, 1.117, 23.689], [3.066, 5.044, 23.696], [7.668, 3.736, 23.698], [3.521, 9.638, 23.687], [8.136, 8.321, 23.674], [4.448, 7.01, 23.7], [2.594, 0.458, 23.685], [7.208, 10.948, 23.687], [1.67, 3.081, 23.677], [6.283, 1.769, 23.7], [0.752, 5.698, 23.675], [5.365, 4.391, 23.704]]}}, {"contact_face": "(100)", "contact_strains_percent": [4.0, -1.5], "area_angstrom2": 98.1, "formula": "Al77As55Co60In24", "electron_barrier_eV": 0.86, "hole_barrier_eV": 0.5, "interface_energy_J_per_m2": 1.69, "rough_electron_barriers_at_the_semiconductors_upper_and_lower_faces_from_the_field_in_its_middle_eV": [0.26, 1.47], "depth_of_the_deepest_atom_whose_bonding_differs_from_the_bulks_angstrom": 4.0, "k_mesh": [4, 2, 1], "largest_force_eV_per_angstrom": 0.056, "relaxation_settled": true, "thickest_mixed_layer_angstrom": 0.0, "contact_atoms": 108, "contact_atoms_over_3.6_angstrom_from_the_semiconductors": 62, "structure_from_the_learned_potential": {"lattice_angstrom": [[8.311, 0.0, 0.0], [0.0, 11.803, 0.0], [3.45, 5.005, 39.561]], "species": ["Co", "Co", "Co", "Co", "Co", "Co", "Co", "Co", "Co", "Co", "Co", "Co", "Al", "Al", "Al", "Al", "Al", "Al", "Al", "Al", "Al", "Al", "Al", "Al", "Co", "Co", "Co", "Co", "Co", "Co", "Co", "Co", "Co", "Co", "Co", "Co", "Al", "Al", "As", "As", "As", "As", "Al", "Al", "As", "As", "In", "In", "As", "As", "As", "As", "In", "In", "Al", "Al", "Al", "Al", "As", "As", "As", "As", "As", "As", "As", "As", "In", "In", "In", "In", "Al", "As", "Al", "As", "Al", "As", "Al", "As", "As", "As", "As", "As", "In", "In", "In", "In", "Al", "As", "Al", "As", "Al", "As", "Al", "As", "As", "As", "As", "As", "In", "In", "In", "In", "Al", "As", "Al", "As", "Al", "As", "Al", "As", "As", "As", "As", "As", "In", "In", "In", "In", "Al", "As", "Al", "Al", "Al", "As", "As", "As", "In", "As", "In", "As", "As", "In", "In", "As", "Al", "Al", "As", "As", "As", "Al", "Al", "As", "Al", "As", "Co", "Co", "Co", "Co", "Co", "Co", "Co", "Co", "Co", "Co", "Co", "Co", "Al", "Al", "Al", "Al", "Al", "Al", "Al", "Al", "Al", "Al", "Al", "Al", "Co", "Co", "Co", "Co", "Co", "Co", "Co", "Co", "Co", "Co", "Co", "Co", "Al", "Al", "Al", "Al", "Al", "Al", "Al", "Al", "Al", "Al", "Al", "Al", "Co", "Co", "Co", "Co", "Co", "Co", "Co", "Co", "Co", "Co", "Co", "Co", "Al", "Al", "Al", "Al", "Al", "Al", "Al", "Al", "Al", "Al", "Al", "Al"], "cartesian_positions_angstrom": [[4.158, 10.252, -15.911], [0.002, 10.252, -15.911], [2.078, 8.287, -15.903], [6.233, 8.286, -15.903], [2.081, 0.408, -15.899], [6.237, 0.407, -15.899], [2.078, 4.346, -15.901], [6.234, 4.346, -15.901], [4.155, 6.315, -15.901], [-0.0, 6.315, -15.901], [4.158, 2.379, -15.897], [0.002, 2.379, -15.897], [2.078, 2.376, -14.525], [6.234, 2.376, -14.526], [4.155, 8.29, -14.514], [-0.001, 8.29, -14.514], [2.078, 6.313, -14.499], [6.234, 6.313, -14.499], [4.155, 4.348, -14.492], [-0.001, 4.348, -14.492], [4.157, 0.409, -14.479], [0.001, 0.409, -14.479], [6.234, 10.249, -14.456], [2.078, 10.25, -14.456], [4.157, 10.206, -13.087], [0.001, 10.207, -13.087], [4.161, 6.351, -13.069], [0.005, 6.351, -13.069], [2.08, 0.458, -13.047], [6.236, 0.458, -13.047], [6.234, 4.324, -13.04], [2.079, 4.324, -13.04], [4.157, 2.404, -13.015], [0.002, 2.404, -13.015], [2.081, 8.243, -13.007], [6.237, 8.243, -13.007], [0.0, 0.44, -11.655], [4.156, 0.44, -11.655], [4.157, 8.257, -11.643], [8.313, 8.257, -11.643], [6.233, 2.356, -11.662], [2.078, 2.356, -11.662], [4.154, 4.438, -11.61], [-0.001, 4.438, -11.61], [2.072, 6.252, -11.608], [6.228, 6.252, -11.608], [2.082, 10.258, -11.132], [6.237, 10.258, -11.132], [4.161, 10.998, -9.542], [0.006, 10.998, -9.542], [4.162, 4.548, -9.159], [0.006, 4.548, -9.159], [6.238, 3.017, -9.006], [2.083, 3.017, -9.006], [4.16, 11.783, -7.221], [0.004, 11.783, -7.221], [4.154, 6.172, -7.165], [-0.002, 6.172, -7.165], [6.234, 7.471, -7.45], [2.078, 7.472, -7.45], [6.238, 1.253, -7.167], [2.082, 1.253, -7.167], [8.311, 10.455, -5.194], [8.311, 4.554, -5.194], [4.156, 10.455, -5.194], [4.156, 4.554, -5.194], [6.233, 8.852, -5.194], [6.233, 2.951, -5.194], [2.078, 8.852, -5.194], [2.078, 2.951, -5.194], [8.311, 0.0, -3.117], [6.233, 7.249, -3.117], [8.311, 5.901, -3.117], [6.233, 1.348, -3.117], [4.156, 0.0, -3.117], [2.078, 7.249, -3.117], [4.156, 5.901, -3.117], [2.078, 1.348, -3.117], [8.311, 10.455, -1.039], [8.311, 4.554, -1.039], [4.156, 10.455, -1.039], [4.156, 4.554, -1.039], [6.233, 8.852, -1.039], [6.233, 2.951, -1.039], [2.078, 8.852, -1.039], [2.078, 2.951, -1.039], [8.311, 0.0, 1.039], [6.233, 7.249, 1.039], [8.311, 5.901, 1.039], [6.233, 1.348, 1.039], [4.156, 0.0, 1.039], [2.078, 7.249, 1.039], [4.156, 5.901, 1.039], [2.078, 1.348, 1.039], [8.311, 10.455, 3.117], [8.311, 4.554, 3.117], [4.156, 10.455, 3.117], [4.156, 4.554, 3.117], [6.233, 8.852, 3.117], [6.233, 2.951, 3.117], [2.078, 8.852, 3.117], [2.078, 2.951, 3.117], [8.311, 0.0, 5.194], [6.233, 7.249, 5.194], [8.311, 5.901, 5.194], [6.233, 1.348, 5.194], [4.156, 0.0, 5.194], [2.078, 7.249, 5.194], [4.156, 5.901, 5.194], [2.078, 1.348, 5.194], [4.187, 4.511, 7.248], [0.008, 4.504, 7.266], [4.161, 10.468, 7.298], [8.26, 10.51, 7.301], [2.036, 8.952, 7.183], [6.23, 8.854, 7.265], [2.098, 2.927, 7.283], [6.248, 2.889, 7.301], [4.114, 5.961, 9.214], [2.054, 7.251, 9.166], [0.0, 5.867, 9.302], [4.152, 11.759, 9.406], [0.022, 11.782, 9.428], [6.257, 7.216, 9.335], [2.082, 1.312, 9.403], [6.213, 1.32, 9.476], [6.017, 3.239, 11.253], [3.87, 4.788, 11.305], [2.14, 8.637, 11.328], [8.249, 4.587, 11.406], [0.249, 10.436, 11.475], [6.452, 8.75, 11.454], [2.034, 2.91, 11.478], [4.436, 10.446, 11.535], [3.481, 5.378, 13.722], [7.838, 5.292, 13.771], [7.704, 1.466, 13.765], [3.1, 1.548, 13.756], [1.378, 7.448, 13.768], [1.113, 11.148, 13.79], [5.472, 11.288, 13.806], [5.7, 7.484, 13.788], [3.459, 9.447, 13.828], [5.568, 3.442, 13.902], [5.614, 5.457, 15.113], [3.517, 7.382, 15.125], [7.66, 7.35, 15.164], [5.487, 1.493, 15.177], [3.554, 3.412, 15.17], [3.354, 11.401, 15.178], [1.476, 5.497, 15.186], [1.296, 1.426, 15.221], [5.471, 9.337, 15.222], [7.531, 3.383, 15.226], [1.438, 9.3, 15.227], [7.504, 11.383, 15.248], [1.382, 3.463, 16.535], [7.608, 9.352, 16.552], [3.492, 5.418, 16.593], [7.655, 5.415, 16.595], [3.452, 9.36, 16.624], [1.324, 11.306, 16.63], [5.48, 11.321, 16.631], [5.557, 7.388, 16.646], [3.43, 1.499, 16.656], [1.408, 7.374, 16.66], [5.531, 3.46, 16.668], [7.562, 1.473, 16.673], [5.55, 5.426, 18.029], [1.397, 5.405, 18.03], [7.622, 7.389, 18.031], [3.472, 7.381, 18.034], [3.45, 3.461, 18.036], [1.358, 1.494, 18.038], [3.429, 11.325, 18.043], [7.616, 3.457, 18.04], [1.372, 9.349, 18.042], [5.529, 9.354, 18.044], [5.509, 1.48, 18.055], [7.584, 11.304, 18.054], [7.6, 1.483, 19.448], [3.438, 1.489, 19.447], [1.374, 3.452, 19.434], [7.619, 5.421, 19.433], [5.531, 3.455, 19.445], [3.461, 5.42, 19.436], [1.381, 7.38, 19.442], [7.606, 9.347, 19.438], [5.538, 7.388, 19.444], [3.449, 9.351, 19.439], [1.36, 11.322, 19.44], [5.517, 11.316, 19.448], [7.609, 3.454, 20.846], [3.452, 3.455, 20.845], [1.38, 5.416, 20.847], [7.612, 7.384, 20.85], [5.536, 5.419, 20.847], [3.457, 7.384, 20.849], [1.374, 9.352, 20.85], [7.602, 11.317, 20.852], [5.529, 9.352, 20.852], [3.445, 11.32, 20.849], [1.369, 1.487, 20.848], [5.524, 1.486, 20.85], [7.603, 1.486, 22.251], [3.448, 1.487, 22.251], [1.373, 3.452, 22.256], [7.609, 5.418, 22.255], [5.529, 3.452, 22.256], [3.453, 5.418, 22.256], [1.375, 7.383, 22.25], [7.606, 9.352, 22.255], [5.53, 7.383, 22.251], [3.449, 9.353, 22.254], [1.37, 11.321, 22.253], [5.525, 11.321, 22.254]]}, "structure_relaxed_in_r2scan": {"lattice_angstrom": [[8.311, 0.0, 0.0], [0.0, 11.803, 0.0], [3.453, 5.016, 39.55]], "species": ["Co", "Co", "Co", "Co", "Co", "Co", "Co", "Co", "Co", "Co", "Co", "Co", "Al", "Al", "Al", "Al", "Al", "Al", "Al", "Al", "Al", "Al", "Al", "Al", "Co", "Co", "Co", "Co", "Co", "Co", "Co", "Co", "Co", "Co", "Co", "Co", "Al", "Al", "As", "As", "As", "As", "Al", "Al", "As", "As", "In", "In", "As", "As", "As", "As", "In", "In", "Al", "Al", "Al", "Al", "As", "As", "As", "As", "As", "As", "As", "As", "In", "In", "In", "In", "Al", "As", "Al", "As", "Al", "As", "Al", "As", "As", "As", "As", "As", "In", "In", "In", "In", "Al", "As", "Al", "As", "Al", "As", "Al", "As", "As", "As", "As", "As", "In", "In", "In", "In", "Al", "As", "Al", "As", "Al", "As", "Al", "As", "As", "As", "As", "As", "In", "In", "In", "In", "Al", "As", "Al", "Al", "Al", "As", "As", "As", "In", "As", "In", "As", "As", "In", "In", "As", "Al", "Al", "As", "As", "As", "Al", "Al", "As", "Al", "As", "Co", "Co", "Co", "Co", "Co", "Co", "Co", "Co", "Co", "Co", "Co", "Co", "Al", "Al", "Al", "Al", "Al", "Al", "Al", "Al", "Al", "Al", "Al", "Al", "Co", "Co", "Co", "Co", "Co", "Co", "Co", "Co", "Co", "Co", "Co", "Co", "Al", "Al", "Al", "Al", "Al", "Al", "Al", "Al", "Al", "Al", "Al", "Al", "Co", "Co", "Co", "Co", "Co", "Co", "Co", "Co", "Co", "Co", "Co", "Co", "Al", "Al", "Al", "Al", "Al", "Al", "Al", "Al", "Al", "Al", "Al", "Al"], "cartesian_positions_angstrom": [[4.157, 10.247, -15.91], [0.0, 10.248, -15.91], [2.077, 8.281, -15.901], [6.233, 8.281, -15.901], [2.08, 0.406, -15.896], [6.236, 0.406, -15.897], [2.079, 4.342, -15.901], [6.235, 4.342, -15.902], [4.156, 6.316, -15.902], [-0.002, 6.316, -15.902], [4.158, 2.371, -15.895], [0.002, 2.371, -15.894], [2.08, 2.371, -14.516], [6.236, 2.371, -14.517], [4.154, 8.286, -14.505], [0.0, 8.287, -14.504], [2.077, 6.314, -14.494], [6.233, 6.313, -14.494], [4.157, 4.349, -14.495], [0.002, 4.349, -14.495], [4.158, 0.396, -14.47], [0.002, 0.396, -14.47], [6.233, 10.245, -14.45], [2.078, 10.245, -14.45], [4.155, 10.198, -13.089], [-0.001, 10.198, -13.088], [4.153, 6.352, -13.068], [-0.001, 6.352, -13.067], [2.08, 0.455, -13.043], [6.236, 0.456, -13.043], [6.237, 4.314, -13.05], [2.081, 4.316, -13.051], [4.16, 2.399, -13.029], [0.003, 2.4, -13.029], [2.077, 8.241, -12.996], [6.232, 8.24, -12.998], [0.002, 0.437, -11.658], [4.157, 0.435, -11.658], [4.158, 8.265, -11.623], [8.311, 8.264, -11.621], [6.235, 2.366, -11.678], [2.081, 2.366, -11.679], [4.158, 4.43, -11.616], [0.003, 4.43, -11.616], [2.079, 6.232, -11.628], [6.236, 6.233, -11.629], [2.079, 10.273, -11.134], [6.235, 10.274, -11.133], [4.157, 10.979, -9.549], [0.002, 10.98, -9.549], [4.157, 4.567, -9.172], [0.002, 4.566, -9.172], [6.235, 3.024, -9.01], [2.08, 3.024, -9.01], [4.157, 11.791, -7.218], [0.001, 11.791, -7.218], [4.156, 6.205, -7.154], [0.0, 6.205, -7.154], [6.234, 7.508, -7.476], [2.078, 7.508, -7.476], [6.235, 1.259, -7.174], [2.079, 1.259, -7.174], [8.311, 10.455, -5.194], [8.311, 4.554, -5.194], [4.156, 10.455, -5.194], [4.156, 4.554, -5.194], [6.233, 8.852, -5.194], [6.233, 2.951, -5.194], [2.078, 8.852, -5.194], [2.078, 2.951, -5.194], [8.311, 0.0, -3.117], [6.233, 7.249, -3.117], [8.311, 5.901, -3.117], [6.233, 1.348, -3.117], [4.156, 0.0, -3.117], [2.078, 7.249, -3.117], [4.156, 5.901, -3.117], [2.078, 1.348, -3.117], [8.311, 10.455, -1.039], [8.311, 4.554, -1.039], [4.156, 10.455, -1.039], [4.156, 4.554, -1.039], [6.233, 8.852, -1.039], [6.233, 2.951, -1.039], [2.078, 8.852, -1.039], [2.078, 2.951, -1.039], [8.311, 0.0, 1.039], [6.233, 7.249, 1.039], [8.311, 5.901, 1.039], [6.233, 1.348, 1.039], [4.156, 0.0, 1.039], [2.078, 7.249, 1.039], [4.156, 5.901, 1.039], [2.078, 1.348, 1.039], [8.311, 10.455, 3.117], [8.311, 4.554, 3.117], [4.156, 10.455, 3.117], [4.156, 4.554, 3.117], [6.233, 8.852, 3.117], [6.233, 2.951, 3.117], [2.078, 8.852, 3.117], [2.078, 2.951, 3.117], [8.311, 0.0, 5.194], [6.233, 7.249, 5.194], [8.311, 5.901, 5.194], [6.233, 1.348, 5.194], [4.156, 0.0, 5.194], [2.078, 7.249, 5.194], [4.156, 5.901, 5.194], [2.078, 1.348, 5.194], [4.182, 4.505, 7.248], [0.002, 4.494, 7.264], [4.156, 10.463, 7.298], [8.255, 10.506, 7.303], [2.03, 8.947, 7.186], [6.227, 8.847, 7.268], [2.094, 2.916, 7.292], [6.242, 2.873, 7.313], [4.111, 5.949, 9.223], [2.047, 7.245, 9.161], [-0.001, 5.854, 9.307], [4.132, 11.744, 9.416], [0.01, 11.769, 9.44], [6.255, 7.21, 9.333], [2.072, 1.311, 9.415], [6.197, 1.311, 9.485], [6.013, 3.222, 11.273], [3.861, 4.776, 11.316], [2.062, 8.613, 11.329], [8.244, 4.59, 11.43], [0.193, 10.436, 11.523], [6.406, 8.724, 11.463], [2.024, 2.895, 11.504], [4.372, 10.402, 11.561], [3.505, 5.392, 13.726], [7.837, 5.293, 13.793], [7.7, 1.477, 13.749], [3.106, 1.556, 13.772], [1.401, 7.467, 13.758], [1.109, 11.155, 13.817], [5.47, 11.299, 13.818], [5.7, 7.501, 13.81], [3.467, 9.456, 13.874], [5.574, 3.464, 13.91], [5.629, 5.486, 15.125], [3.541, 7.4, 15.119], [7.673, 7.351, 15.16], [5.507, 1.504, 15.195], [3.577, 3.414, 15.161], [3.37, 11.433, 15.177], [1.498, 5.525, 15.159], [1.282, 1.414, 15.214], [5.473, 9.353, 15.232], [7.52, 3.374, 15.231], [1.454, 9.298, 15.229], [7.489, 11.4, 15.233], [1.384, 3.472, 16.524], [7.614, 9.365, 16.552], [3.496, 5.424, 16.589], [7.669, 5.418, 16.591], [3.459, 9.376, 16.627], [1.327, 11.306, 16.623], [5.484, 11.328, 16.636], [5.572, 7.401, 16.636], [3.426, 1.512, 16.647], [1.411, 7.382, 16.649], [5.538, 3.47, 16.663], [7.574, 1.478, 16.669], [5.553, 5.439, 18.021], [1.403, 5.416, 18.02], [7.628, 7.395, 18.029], [3.476, 7.388, 18.027], [3.456, 3.468, 18.025], [1.362, 1.498, 18.032], [3.435, 11.336, 18.041], [7.617, 3.464, 18.034], [1.378, 9.355, 18.038], [5.533, 9.359, 18.043], [5.513, 1.488, 18.052], [7.585, 11.313, 18.05], [7.606, 1.491, 19.44], [3.441, 1.498, 19.439], [1.378, 3.46, 19.421], [7.624, 5.426, 19.426], [5.534, 3.465, 19.437], [3.465, 5.425, 19.428], [1.385, 7.387, 19.434], [7.61, 9.355, 19.432], [5.542, 7.395, 19.437], [3.455, 9.359, 19.435], [1.364, 11.327, 19.435], [5.522, 11.321, 19.444], [7.611, 3.46, 20.837], [3.454, 3.462, 20.836], [1.382, 5.424, 20.838], [7.615, 7.388, 20.845], [5.538, 5.428, 20.838], [3.458, 7.388, 20.843], [1.377, 9.356, 20.842], [7.606, 11.326, 20.848], [5.532, 9.356, 20.847], [3.447, 11.329, 20.845], [1.372, 1.494, 20.841], [5.527, 1.493, 20.841], [7.606, 1.495, 22.247], [3.452, 1.497, 22.247], [1.376, 3.461, 22.251], [7.613, 5.42, 22.25], [5.532, 3.461, 22.252], [3.457, 5.421, 22.25], [1.379, 7.387, 22.246], [7.609, 9.358, 22.25], [5.534, 7.388, 22.248], [3.454, 9.359, 22.249], [1.373, 11.327, 22.249], [5.529, 11.328, 22.25]]}}, {"contact_face": "(110)", "contact_strains_percent": [4.5, 4.0], "area_angstrom2": 49.0, "formula": "Al41As26Co28In13", "electron_barrier_eV": 0.34, "hole_barrier_eV": 1.02, "interface_energy_J_per_m2": 1.25, "k_mesh": [4, 4, 1], "largest_force_eV_per_angstrom": 0.023, "relaxation_settled": true, "thickest_mixed_layer_angstrom": 0.0, "contact_atoms": 56, "contact_atoms_over_3.6_angstrom_from_the_semiconductors": 40, "structure_from_the_learned_potential": {"lattice_angstrom": [[4.156, 5.901, 0.0], [-4.156, 5.901, 0.0], [-0.049, -2.978, 40.106]], "species": ["Al", "Al", "Al", "Co", "Co", "Co", "Co", "Al", "Al", "Al", "Al", "Co", "Al", "Co", "Co", "Co", "As", "As", "Al", "In", "As", "As", "In", "In", "Al", "Al", "As", "As", "As", "As", "In", "In", "Al", "As", "Al", "As", "As", "As", "In", "In", "Al", "As", "Al", "As", "As", "As", "In", "In", "Al", "As", "Al", "As", "As", "As", "In", "In", "Al", "Al", "As", "As", "In", "In", "As", "As", "Al", "Al", "As", "As", "Co", "Co", "Co", "Co", "Al", "Al", "Al", "Al", "Co", "Co", "Co", "Co", "Al", "Al", "Al", "Al", "Al", "Al", "Al", "Al", "Co", "Co", "Co", "Co", "Al", "Al", "Al", "Al", "Co", "Co", "Co", "Co", "Al", "Al", "Al", "Al", "Co", "Co", "Co", "Co"], "cartesian_positions_angstrom": [[-1.392, 7.908, -15.157], [2.757, 4.945, -15.156], [2.764, 7.889, -15.154], [-3.471, 6.421, -15.153], [0.684, 3.47, -15.155], [0.686, 9.368, -15.154], [0.681, 6.419, -15.152], [-1.397, 4.94, -15.141], [0.662, 10.842, -13.228], [0.662, 4.941, -13.216], [0.7, 1.999, -13.204], [-1.414, 6.475, -13.182], [0.701, 7.894, -13.203], [-1.406, 3.404, -13.154], [2.738, 6.398, -13.145], [-1.415, 9.4, -13.132], [-1.139, 7.918, -11.313], [-1.122, 1.912, -11.286], [2.631, 4.998, -11.138], [-1.577, 5.005, -11.011], [0.576, 4.922, -9.502], [0.325, 10.754, -9.475], [1.002, 8.174, -9.542], [1.024, 2.31, -9.527], [0.126, 5.88, -7.254], [0.084, 11.788, -7.246], [-2.022, 7.243, -7.293], [2.139, 7.289, -7.283], [0.0, 10.455, -5.194], [0.0, 4.554, -5.194], [2.078, 2.951, -5.194], [2.078, 8.852, -5.194], [4.156, 5.901, -3.117], [-2.078, 7.249, -3.117], [0.0, 5.901, -3.117], [2.078, 7.249, -3.117], [0.0, 10.455, -1.039], [0.0, 4.554, -1.039], [2.078, 2.951, -1.039], [2.078, 8.852, -1.039], [4.156, 5.901, 1.039], [-2.078, 7.249, 1.039], [0.0, 5.901, 1.039], [2.078, 7.249, 1.039], [0.0, 10.455, 3.117], [0.0, 4.554, 3.117], [2.078, 2.951, 3.117], [2.078, 8.852, 3.117], [4.156, 5.901, 5.194], [-2.078, 7.249, 5.194], [0.0, 5.901, 5.194], [2.078, 7.249, 5.194], [-0.024, 10.439, 7.271], [-0.024, 4.538, 7.271], [2.056, 8.853, 7.266], [-2.1, 8.852, 7.266], [0.085, 11.768, 9.34], [0.085, 5.867, 9.34], [2.112, 7.253, 9.34], [-2.044, 7.253, 9.34], [0.976, 2.33, 11.547], [0.976, 8.231, 11.547], [0.443, 10.822, 11.613], [0.444, 4.921, 11.613], [2.6, 4.991, 13.129], [-1.556, 4.991, 13.128], [-1.179, 7.83, 13.278], [2.977, 7.83, 13.278], [-1.463, 9.353, 15.098], [-1.463, 3.452, 15.098], [2.689, 6.389, 15.126], [-1.467, 6.389, 15.126], [0.617, 10.816, 15.16], [0.617, 4.914, 15.16], [0.655, 7.872, 15.161], [0.655, 1.971, 15.161], [-3.52, 6.394, 17.109], [0.635, 6.394, 17.109], [0.637, 9.344, 17.11], [0.637, 3.443, 17.11], [2.711, 4.916, 17.11], [-1.444, 4.916, 17.11], [2.717, 7.874, 17.113], [-1.438, 7.874, 17.113], [0.635, 4.919, 19.069], [0.636, 7.869, 19.069], [0.635, 10.82, 19.07], [0.636, 1.967, 19.069], [-1.441, 6.394, 19.075], [-1.44, 9.344, 19.076], [2.715, 6.394, 19.075], [-1.44, 3.443, 19.076], [-1.442, 4.918, 21.032], [-1.442, 7.869, 21.032], [2.714, 4.919, 21.032], [2.714, 7.869, 21.033], [-3.519, 6.393, 21.032], [0.637, 3.443, 21.032], [0.637, 6.393, 21.032], [0.637, 9.344, 21.033], [0.635, 10.819, 22.993], [0.633, 1.968, 22.994], [0.635, 4.917, 22.994], [0.636, 7.869, 22.994], [2.714, 6.393, 22.991], [-1.442, 3.442, 22.991], [-1.441, 6.393, 22.989], [-1.442, 9.344, 22.99]]}, "structure_relaxed_in_r2scan": {"lattice_angstrom": [[4.156, 5.901, 0.0], [-4.156, 5.901, 0.0], [-0.05, -2.973, 40.049]], "species": ["Al", "Al", "Al", "Co", "Co", "Co", "Co", "Al", "Al", "Al", "Al", "Co", "Al", "Co", "Co", "Co", "As", "As", "Al", "In", "As", "As", "In", "In", "Al", "Al", "As", "As", "As", "As", "In", "In", "Al", "As", "Al", "As", "As", "As", "In", "In", "Al", "As", "Al", "As", "As", "As", "In", "In", "Al", "As", "Al", "As", "As", "As", "In", "In", "Al", "Al", "As", "As", "In", "In", "As", "As", "Al", "Al", "As", "As", "Co", "Co", "Co", "Co", "Al", "Al", "Al", "Al", "Co", "Co", "Co", "Co", "Al", "Al", "Al", "Al", "Al", "Al", "Al", "Al", "Co", "Co", "Co", "Co", "Al", "Al", "Al", "Al", "Co", "Co", "Co", "Co", "Al", "Al", "Al", "Al", "Co", "Co", "Co", "Co"], "cartesian_positions_angstrom": [[-1.386, 7.907, -15.135], [2.761, 4.942, -15.127], [2.77, 7.884, -15.135], [-3.465, 6.421, -15.139], [0.687, 3.467, -15.137], [0.692, 9.364, -15.138], [0.685, 6.418, -15.137], [-1.395, 4.938, -15.109], [0.66, 10.842, -13.223], [0.655, 4.941, -13.211], [0.695, 1.995, -13.204], [-1.425, 6.483, -13.163], [0.696, 7.891, -13.203], [-1.42, 3.389, -13.139], [2.728, 6.395, -13.128], [-1.432, 9.403, -13.114], [-1.139, 7.924, -11.311], [-1.133, 1.913, -11.284], [2.614, 4.995, -11.137], [-1.582, 4.991, -11.013], [0.56, 4.895, -9.488], [0.309, 10.737, -9.472], [0.991, 8.148, -9.549], [1.013, 2.272, -9.542], [0.132, 5.894, -7.255], [0.091, 11.796, -7.254], [-2.009, 7.253, -7.293], [2.151, 7.298, -7.286], [0.0, 10.455, -5.194], [0.0, 4.554, -5.194], [2.078, 2.951, -5.194], [2.078, 8.852, -5.194], [4.156, 5.901, -3.117], [-2.078, 7.249, -3.117], [0.0, 5.901, -3.117], [2.078, 7.249, -3.117], [0.0, 10.455, -1.039], [0.0, 4.554, -1.039], [2.078, 2.951, -1.039], [2.078, 8.852, -1.039], [4.156, 5.901, 1.039], [-2.078, 7.249, 1.039], [0.0, 5.901, 1.039], [2.078, 7.249, 1.039], [0.0, 10.455, 3.117], [0.0, 4.554, 3.117], [2.078, 2.951, 3.117], [2.078, 8.852, 3.117], [4.156, 5.901, 5.194], [-2.078, 7.249, 5.194], [0.0, 5.901, 5.194], [2.078, 7.249, 5.194], [-0.019, 10.443, 7.264], [-0.019, 4.542, 7.264], [2.061, 8.847, 7.281], [-2.095, 8.847, 7.281], [0.094, 11.769, 9.347], [0.095, 5.867, 9.347], [2.128, 7.254, 9.355], [-2.027, 7.254, 9.355], [0.959, 2.293, 11.569], [0.959, 8.194, 11.569], [0.42, 10.797, 11.615], [0.42, 4.896, 11.615], [2.582, 4.981, 13.14], [-1.573, 4.981, 13.14], [-1.182, 7.839, 13.291], [2.973, 7.839, 13.29], [-1.477, 9.351, 15.092], [-1.477, 3.449, 15.092], [2.679, 6.396, 15.118], [-1.476, 6.395, 15.118], [0.611, 10.82, 15.171], [0.611, 4.919, 15.171], [0.65, 7.874, 15.174], [0.65, 1.973, 15.174], [-3.515, 6.398, 17.108], [0.64, 6.398, 17.108], [0.642, 9.345, 17.108], [0.642, 3.444, 17.108], [2.714, 4.918, 17.096], [-1.442, 4.918, 17.096], [2.723, 7.875, 17.107], [-1.433, 7.875, 17.107], [0.64, 4.921, 19.054], [0.641, 7.871, 19.056], [0.64, 10.822, 19.054], [0.641, 1.969, 19.056], [-1.436, 6.394, 19.062], [-1.436, 9.348, 19.063], [2.719, 6.395, 19.063], [-1.436, 3.446, 19.064], [-1.437, 4.919, 21.014], [-1.437, 7.87, 21.012], [2.718, 4.921, 21.014], [2.718, 7.871, 21.013], [-3.513, 6.395, 21.013], [0.642, 3.444, 21.012], [0.641, 6.395, 21.013], [0.641, 9.346, 21.013], [0.64, 10.821, 22.968], [0.637, 1.969, 22.971], [0.64, 4.919, 22.968], [0.64, 7.87, 22.971], [2.718, 6.398, 22.963], [-1.437, 3.442, 22.964], [-1.438, 6.396, 22.962], [-1.438, 9.344, 22.962]]}}], "notes_on_the_results": {"notes": ["at electron barriers under 0.08 eV the Fermi level is inside r²SCAN's own conduction band, whose electrons may hold the barrier up", "at hole barriers under 0.09 eV the Fermi level is inside r²SCAN's own valence band, whose holes may hold the barrier up", "the search could add or remove atoms at the chemical potentials given, as if from a reservoir, and the interface energy includes what that gained; had the two crystals been their only source, with pure elements left over or the alloy's proportions shifted, the same cells would give 1.66 J/m², or less if those elements reacted in turn"]}, "run_times": ["structure search with the learned potential PET-MAD, 8 runs (105 to 232 atoms): 555 to 1,248 s each on 16 vCPUs (AMD EPYC, Intel Xeon).", "r²SCAN relaxation in our DFT code, 3 runs (108 to 216 atoms): 71 to 322 s each on 16 vCPUs (AMD EPYC).", "r²SCAN single point in our DFT code (109 atoms): 305 s on 16 vCPUs (AMD EPYC).", "r²SCAN relaxation in our DFT code (232 atoms): 226 s on 60 vCPUs (AMD EPYC).", "r²SCAN single point in our DFT code, 2 runs (216 to 232 atoms): 185 to 358 s each on 60 vCPUs (AMD EPYC, Intel Xeon).", "r²SCAN single point in our DFT code (108 atoms): 107 s on 16 vCPUs (AMD EPYC)."]}